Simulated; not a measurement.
{"formula": "NaCr2MoF8", "space_group": "C2/m", "property": "relaxed structure and formation energy", "method": {"name": "r²SCAN+U (U = 1 eV on Cr and 2.7 eV on Mo)", "program": "dft", "known_error": "On oxides and halides with a U in our tests, it missed measured formation enthalpies by 0.03 eV per atom and volumes by 1% on average. Its competing phases and elements may have used any of our builds. Put on one zero, their energies agreed within 0.13 meV per atom in nine of ten, but about one magnetic run in fifty ended in another state."}, "notes": ["A learned potential took the relaxation's first steps, and DFT finished it. No distortion of lower symmetry was looked for, except any that an order of spins or orbitals brings, so the crystal may be unstable against one.", "The hull is built from a list of measured and predicted phases of these elements, in the same method. Most of those were relaxed by a learned potential and then loosely by DFT, which in a few left the potential's cell as it was.", "The energies of the metals with a U, and of O₂, F₂ and Cl₂, each have a shift that is fitted to measured formation enthalpies.", "In our tests on fluorides of Cr and Co, the method favoured the metal's higher valence by about 0.2 eV per metal atom, which bears on the energy above the hull.", "A label such as F1 counts that element's sites, in the structure's order.", "The formation energy is relative to bcc Na, Cr's fitted energy, Mo's fitted energy and F₂'s fitted energy.", "Our list of phases has no other structure of this formula, so none was compared.", "Its gap is called direct or indirect in the zone of the magnetic cell, which is twice as large as the crystal's primitive cell and folds its bands.", "The gap in r²SCAN+U may be too narrow, but a U on Mo or W can also open a gap in a crystal that is really a metal.", "r²SCAN+U can choose the wrong magnetic order, or give one to a crystal that really has none."], "caution": "Some of these results are doubtful; see the notes after them.", "structure": {"cell": {"a": 7.04, "b": 6.728, "c": 6.878, "beta": 94.9}, "sites": [["Na", "2a", 0, 0, 0], ["Cr", "4i", 0.4914, 0, 0.757], ["Mo", "2c", 0, 0, 0.5], ["F", "4i", 0.2958, 0, 0.5259], ["F", "4i", 0.3148, 0, 0.0255], ["F", "8j", 0.0013, 0.2015, 0.7276]], "relaxed_in": "r²SCAN+U (U = 1 eV on Cr and 2.7 eV on Mo)", "before_relaxation": {"source": "a calculated one from the Alexandria database", "space_group": "C2/m", "cell": {"a": 7.156, "b": 6.924, "c": 6.947, "beta": 94.06}, "sites": [["Na", "2a", 0, 0, 0], ["Cr", "4i", 0.4912, 0, 0.7572], ["Mo", "2c", 0, 0, 0.5], ["F", "4i", 0.2967, 0, 0.5236], ["F", "4i", 0.3152, 0, 0.0232], ["F", "8j", 0.0016, 0.2018, 0.7271]]}}, "values": {"formation_energy_eV_per_atom": -2.777, "energy_above_hull_meV_per_atom": 87, "band_gap_eV": 2.12, "gap_is_direct": false, "least_direct_gap_eV": 2.17, "density_g_per_cm3": 3.84, "volume_Å3_per_atom": 13.52, "magnetic_order": "antiferromagnetic", "kind_of_order_is_decided_in_this_method": true, "net_moment_μB_per_formula_unit": 0.0, "dimensions_of_bonding": 3, "is_polar": false, "nearest_neighbours_Å": {"Cr–F": 1.94, "Mo–F": 2.07, "Na–F": 2.21}, "neighbours": {"Na": "6 F (2 at 2.21 and 4 at 2.31 Å) [NaF₆ octahedron, angles 72 to 108°]", "Cr": "6 F (4 at 1.94 to 2.02 and 2 at 2.31 to 2.55 Å) [CrF₆ octahedron, uneven bonds, angles 77 to 105°]", "Mo": "6 F (4 at 2.07 and 2 at 2.08 Å) [MoF₆ octahedron, angles 82 to 98°]", "F1": "2 Cr at 2.01 and 2.55 Å and 1 Mo at 2.08 Å", "F2": "2 Cr at 1.94 and 2.31 Å and 1 Na at 2.21 Å", "F3": "1 Cr at 2.02 Å, 1 Mo at 2.07 Å and 1 Na at 2.31 Å"}, "shortest_distances_of_other_pairs_Å": {"Cr–Cr": 3.33, "Na–Mo": 3.44, "Cr–Mo": 3.75, "Na–Cr": 3.75}, "lowest_mixture_of_other_formulas": [{"formula": "NaCrF4", "space_group": "P2_1/c", "share_of_atoms": 0.5, "formation_energy_eV_per_atom": -3.074, "structure_is_from": "the Materials Project"}, {"formula": "CrF3", "space_group": "R-3c", "share_of_atoms": 0.222, "formation_energy_eV_per_atom": -3.044, "structure_is_from": "the Materials Project"}, {"formula": "CrMoF6", "space_group": "R-3", "share_of_atoms": 0.222, "formation_energy_eV_per_atom": -2.925, "structure_is_from": "the Materials Project"}, {"formula": "Mo", "share_of_atoms": 0.056}], "energy_above_that_mixture_meV_per_atom": 87}, "notes_on_the_results": {"notes": ["Through its 6 F, Na shares edges with 2 Mo, and corners with 8 Cr. Through its 6 F, Cr shares edges with 2 Cr, and corners with 4 Na and 4 Mo. Through its 6 F, Mo shares edges with 2 Na, and corners with 8 Cr.", "The lowest calculated mixture of competing phases rests on the fitted energy of Mo, with which that metal's compounds are usually off by 0.1 eV for each of its atoms, and seldom by over 0.3. Alloys and other metal-rich compounds of Mo are left out in r²SCAN+U, and one of them might lower the mixture.", "Occupations of the d shells' natural orbitals, out of 1 for each spin, with U = 1 eV on Cr and 2.7 eV on Mo: Cr, majority 0.99 × 2, 0.98, 0.95, 0.17 and minority 0.13, 0.06, 0.05, 0.04, 0.03; Mo, majority 0.99, 0.98 × 2, 0.23, 0.22 and minority 0.20, 0.19, 0.09, 0.08 × 2.", "The electrons with a U may settle in several states, and this is the lowest that a search found in this cell."]}, "run_times": {"relaxation_and_ground_state": ["The learned potential PET-OMat, first guess at the structure, which DFT may not use (12 atoms): 8 s on 4 vCPUs (AMD EPYC).", "r²SCAN+U single point, 12 runs (spin-polarised): from 9 s to 42 s (both of those: 24 atoms, 3×3×3 k-mesh, light settings) on 4 vCPUs, summing to 4.6 min.", "r²SCAN+U single point, 9 runs (spin-polarised): from 11 s (24 atoms, 36 k-points, light settings) to 34 s (24 atoms, 128 k-points) on 16 vCPUs (Intel Xeon), summing to 2.5 min.", "r²SCAN+U search for the lowest filling of the orbitals, 2 runs (spin-polarised, light settings): 17 s (12 atoms, 18 k-points) and 32 s (24 atoms, 8 k-points) on 4 vCPUs (Intel Xeon).", "r²SCAN+U relaxation, 2 runs (spin-polarised): 23 s (12 atoms, 64 k-points, 8 steps) and 47 s (24 atoms, 128 k-points, 6 steps) on 16 vCPUs (Intel Xeon).", "r²SCAN+U single point with band energies, 3 runs (24 atoms, 128 k-points, spin-polarised): from 37 s (bands at 37 k-points) to 66 s (bands at 88 k-points) on 16 vCPUs (Intel Xeon), summing to 2.3 min.", "Together these used 2.0 vCPU-hours."]}}